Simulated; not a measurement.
{"formula": "Bi9Sb", "space_group": "Cm", "property": "electric field gradients and quadrupole couplings", "method": {"name": "r²SCAN+rVV10", "program": "dft", "known_error": "In our tests on 74 crystals, 83 quadrupole couplings of various elements lay typically 10% from the measured ones, and within 25% four times in five, though small ones can be far off."}, "notes": ["The gradients are for atoms at rest. Vzz is the tensor's principal value of largest size. A coupling is the size of eQVzz/h, for the isotope's tabulated quadrupole moment Q (Stone, IAEA, INDC(NDS)-0833, 2021, and for Bi arXiv:2503.19488). A site's number counts its element's sites in the structure's order. The gradients are calculated with harder PAW data than usual, which can change the gradients at elements other than Bi by about a tenth.", "Spin–orbit coupling is left out, which can move the gradients at and beside Bi and Sb. In our tests it moved some heavy elements' by next to nothing, and Bi's in Bi₂Se₃ by over half."], "caution": "Some of these results are doubtful; see the notes after them.", "values": {"sites": {"Bi1": {"Vzz_1e21_V_per_m2": -4.26, "asymmetry": 0.14, "Vzz_axis": "at 40° to its shortest bond (to Bi)", "isotope": "209Bi", "quadrupole_coupling_size_MHz": 43.5, "highest_NQR_line_MHz": 7.24}, "Bi2": {"Vzz_1e21_V_per_m2": -5.91, "asymmetry": 0.04, "Vzz_axis": "at 62° to its shortest bond (to Bi)", "isotope": "209Bi", "quadrupole_coupling_size_MHz": 60.3, "highest_NQR_line_MHz": 10.1}, "Bi3": {"Vzz_1e21_V_per_m2": -10.6, "asymmetry": 0.8, "Vzz_axis": "at 77° to its shortest bond (to Sb)", "isotope": "209Bi", "quadrupole_coupling_size_MHz": 108, "highest_NQR_line_MHz": 17.0}, "Bi4": {"Vzz_1e21_V_per_m2": -5.2, "asymmetry": 0.64, "Vzz_axis": "at 54° to its shortest bond (to Bi)", "isotope": "209Bi", "quadrupole_coupling_size_MHz": 53.1, "highest_NQR_line_MHz": 8.55}, "Bi5": {"Vzz_1e21_V_per_m2": -6.02, "asymmetry": 0.27, "Vzz_axis": "at 65° to its shortest bond (to Bi)", "isotope": "209Bi", "quadrupole_coupling_size_MHz": 61.4, "highest_NQR_line_MHz": 10.2}, "Bi6": {"Vzz_1e21_V_per_m2": 6.56, "asymmetry": 0.97, "Vzz_axis": "at 16° to its shortest bond (to Bi)", "isotope": "209Bi", "quadrupole_coupling_size_MHz": 67.0, "highest_NQR_line_MHz": 10.3}, "Bi7": {"Vzz_1e21_V_per_m2": 14.0, "asymmetry": 0.38, "Vzz_axis": "towards a neighbouring Sb", "isotope": "209Bi", "quadrupole_coupling_size_MHz": 142, "highest_NQR_line_MHz": 23.5}, "Bi8": {"Vzz_1e21_V_per_m2": -5.17, "asymmetry": 0.08, "Vzz_axis": "at 62° to its shortest bond (to Bi)", "isotope": "209Bi", "quadrupole_coupling_size_MHz": 52.7, "highest_NQR_line_MHz": 8.78}, "Bi9": {"Vzz_1e21_V_per_m2": -6.62, "asymmetry": 0.33, "Vzz_axis": "at 54° to its shortest bond (to Bi)", "isotope": "209Bi", "quadrupole_coupling_size_MHz": 67.5, "highest_NQR_line_MHz": 11.1}, "Sb": {"Vzz_1e21_V_per_m2": -6.57, "asymmetry": 0.53, "isotope": "121Sb", "quadrupole_coupling_size_MHz": 86.2, "highest_NQR_line_MHz": 24.6}}}, "structure": {"cell": {"a": 24.269, "b": 4.497, "c": 6.558, "beta": 101.04}, "sites": [["Bi", "2a", 0, 0, 0], ["Bi", "2a", 0.011, 0, 0.5417], ["Bi", "2a", 0.1941, 0, 0.1979], ["Bi", "2a", 0.2108, 0, 0.7448], ["Bi", "2a", 0.397, 0, 0.3974], ["Bi", "2a", 0.4125, 0, 0.9434], ["Bi", "2a", 0.5982, 0, 0.5932], ["Bi", "2a", 0.7981, 0, 0.8022], ["Bi", "2a", 0.8099, 0, 0.3443], ["Sb", "2a", 0.6106, 0, 0.148]], "relaxed_in": "r²SCAN+rVV10", "starting_structure": "a guess, made by putting other elements into another crystal's structure, and relaxing or resizing it with learned potentials"}, "ground_state": {"method": "r²SCAN+rVV10", "program": "dft", "energy_above_hull_meV_per_atom": 4, "magnetic_order": "none"}, "notes_on_the_results": {"notes": ["By Löwdin's projections, Bi3's p orbital along the axis of Vzz holds 1.06 electrons, and the two across it 1.00 each on average; Bi7's p orbital along the axis of Vzz holds 0.98 electrons, and the two across it 1.04 each on average; Bi9's p orbital along the axis of Vzz holds 1.08 electrons, and the two across it 1.03 each on average. These counts move charge from anions to cations, so they compare only between sites with like neighbours, and to about 0.03 electron. In our tests an imbalance of under 0.2 electron followed the gradient poorly.", "At Sb, a coarser mesh of k-points may change the gradient by up to a quarter, or by 0.04 × 10²¹ V/m² where it is small.", "Where the asymmetry is near 1, Vzz's sign and axis say little.", "The remaining notes are on the crystal's structure and ground state.", "Spin–orbit coupling takes the ground state's density of states at the Fermi level from 0.06 to 0.03 per eV per atom."]}, "run_times": {"this_property": ["r²SCAN+rVV10 single point with electric field gradients, 2 runs (10 atoms, 800 eV cutoff): 2.8 min (560 k-points) and 11 min (1,188 k-points) on 16 vCPUs (AMD EPYC).", "r²SCAN+rVV10 single point (10 atoms, 336 k-points): 34 s on 16 vCPUs (AMD EPYC).", "Together these used 3.9 vCPU-hours."]}}